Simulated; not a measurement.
{"formula": "Cs2CuI8", "space_group": "P-1", "property": "effective masses", "method": {"name": "r²SCAN+rVV10 without spin–orbit coupling or phonons, as the bare bands' conductivity masses, averaged over each edge's carriers at 300 K", "program": "The DFT code and BoltzTraP2 26.3.1", "known_error": "We have no test on magnets, whose masses depend strongly on the functional."}, "notes": ["A carrier's mass is the harmonic mean over directions.", "The distance to the next band is the least at one k-point, among the states within 0.1 eV of the edge.", "Spin–orbit coupling on its heavy atoms can change the masses markedly.", "The moments are held in their order, which a real crystal may have lost at 300 K. Another order, even of nearly the same energy, can halve or double a heavy mass.", "Values are capped at 50 mₑ. A heavier mass is only rough, and the interpolation's noise can make it far too light.", "The remaining notes are on the crystal's structure and ground state.", "r²SCAN binds monovalent Cu in halides too weakly against divalent Cu and the metal, by 0.3 to 0.5 eV for each Cu atom in our tests against measurement. So it makes the real CuCl, CuBr and CuI unstable, and halides with less Cu too stable.", "Without a U, the gap in r²SCAN+rVV10 of a compound with moments on an open d shell can be several times too narrow.", "r²SCAN+rVV10 can choose the wrong magnetic order, or give one to a crystal that really has none."], "caution": "Some of these results are doubtful; see the notes after them.", "values": {"electron_mass_mₑ": 1.4, "electron_masses_by_direction_mₑ": {"along a": 0.52, "at 19° from [01−1]": 5.8, "at 19° from [1−1−1]": "over 50"}, "electron_density_of_states_mass_mₑ": 4.3, "effective_density_of_conduction_states_at_300_K_per_cm3": 2.2e+20, "distance_to_the_next_conduction_band_of_its_spin_eV": 0.88, "hole_mass_mₑ": 1.1, "hole_masses_by_direction_mₑ": {"at 17° from [1−11]": 0.47, "at 16° from [110]": 2.1, "at 13° from [1−1−1]": 31}, "hole_density_of_states_mass_mₑ": 3.9, "effective_density_of_valence_states_at_300_K_per_cm3": 1.9e+20, "distance_to_the_next_valence_band_of_its_spin_eV": 0.17}, "structure": {"cell": {"a": 7.739, "b": 6.501, "c": 10.308, "alpha": 96.03, "beta": 66.63, "gamma": 84.88}, "sites": [["Cs", "2i", 0.3186, 0.3118, 0.2651], ["Cu", "1a", 0, 0, 0], ["I", "2i", 0.1846, 0.8287, 0.5184], ["I", "2i", 0.2265, 0.5145, 0.6901], ["I", "2i", 0.2288, 0.8101, 0.0896], ["I", "2i", 0.2835, 0.198, 0.8648]], "relaxed_in": "r²SCAN+rVV10", "starting_structure": "a calculated one from the Alexandria database"}, "ground_state": {"method": "r²SCAN+rVV10", "program": "dft", "energy_above_hull_meV_per_atom": 37, "magnetic_order": "antiferromagnetic"}, "notes_on_the_results": {"notes": ["Electrons: 0.52 mₑ along a, 5.82 at 19° from [01−1] and 70 at 19° from [1−1−1], with a harmonic mean of 1.43. Their density-of-states mass, with all bands and valleys, is 4.29 mₑ. At the edge's own wavevector, the next band of its spin lies 1.07 eV higher. Among the states within 0.1 eV of the edge, that vertical distance falls to about 0.88 eV.", "The gap of these bands, 0.47 eV, is well under HSE06's, 1.18, but HSE06 can overstate the gaps of such compounds, so either may be the nearer.", "The real crystal may be a metal, without these band edges.", "The magnetic cell is twice as large as the crystal's primitive cell. That folds the bands, so the next band can be the same one, brought from another wavevector.", "The remaining notes are on the crystal's structure and ground state.", "The crystal's relaxation moved far from the starting structure."]}, "run_times": {"this_property": ["r²SCAN+rVV10 single point with band energies, 6 runs (22 atoms, 60 k-points, spin-polarised): from 85 s (bands at 1 k-point) to 9.1 min (bands at 320 k-points) on 16 vCPUs, summing to 28 min.", "BoltzTraP2, band interpolation and Boltzmann transport (22 atoms, 8 bands, 551 irreducible k-points): 4 s on 4 vCPUs (AMD EPYC).", "Together these used 7.5 vCPU-hours."]}}